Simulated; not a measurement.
{"material": "LaPd₅ on 4H-SiC(0001)", "family": "contacts to silicon carbide", "design": {"semiconductor": "4H-SiC", "face": "(0001)", "contact": "LaPd5"}, "name": "LaPd₅ on 4H-SiC(0001)", "semiconductor": "4H-SiC", "semiconductor_face": "(0001)", "contact": "LaPd5", "contact_structure": "relaxed from COD 1522597", "contact_space_group": "P6/mmm", "spin": "none, so any magnetic order is left out", "terminating_element": null, "segregated_element": null, "method": "Periodic cells of alternating semiconductor and contact, each with two interfaces and its own orientation of the contact, which takes the strain. The learned potential PET-MAD chose each cell's endings and arrangement. Our DFT code then relaxed all but the semiconductor's middle in r²SCAN (PAW, 480 eV). A barrier joins r²SCAN's Fermi level to the bulk's HSE06 band edges through the electrostatic potential in that middle, with spin–orbit coupling in the valence edge. It is the named face's, and the interface energy is the mean of that face's and the opposite one's. The interface energy is against the bulk semiconductor and the strained contact, whose strain energy is the learned potential's, at the chemical potentials given, which are in the middle of any range that is left free, and against the pure element for any added atoms. That with no reservoir has each cell at the potentials that favour it least, of those that the two crystals allow. A relaxation has settled once its forces are under 0.12 eV/Å and the next step promises under 0.03 eV, or once they are under 0.35 eV/Å and two steps have gained under 0.03 eV.", "check_against_measurements": {"summary": "This method failed its comparison with measurements on such contacts. Against 8 published barriers of cleanly laid or reacted contacts on bare 6H-SiC, it was 0.39 eV off (root mean square), and 0.18 eV too high on average. Seven more, on oxygen-covered 3C-SiC, were 0.71 eV too low. Over all 15, the difference between two contacts was 0.51 eV off, which is worse than the 0.41 eV of predicting none, and had the right sign in only 12 of 23 pairs that differ by 0.2 eV or more. Most compounds, and interface energies, are unchecked. The calculated gaps are 0.11 to 0.14 eV under the measured ones in Hara's thesis (Kyoto University). So these values are this method's, and aren't known to be a real contact's.", "properties": {}}, "notes": ["on this polar face the barrier is rough, as the potential's slope in the semiconductor's middle is followed in a straight line to the face", "every interface is clean and at 0 K; the search lets the outer 3 to 4 Å of each crystal mix, which for a reactive metal can take up most or all of the contact, as that may be only 11 Å thick", "the search is short and can miss the lowest arrangement, and the barriers have no image lowering or band bending", "the k-mesh is shifted to leave out the zone's centre, so states at a band's very edge aren't sampled; a negative barrier means that the Fermi level lies in the band, and its size is rough", "VASP supplied the band edges' small steps from the k-mesh to the true extrema, and the spin–orbit shift", "the search could add or remove outer atoms, so the element that meets the contact needn't be the one that usually ends this face"], "electron_barrier_eV": 1.48, "hole_barrier_eV": 1.65, "hse06_band_gap_eV": 3.14, "interface_energy_J_per_m2": 0.89, "interface_energy_with_no_reservoir_J_per_m2": 1.57, "values_are": "means over the cells", "cells_without_a_result": 0, "barrier_standard_error_eV": 0.19, "barrier_standard_error_is": "from the 0.27 eV by which such a contact's cells usually scatter", "chemical_potentials_against_the_elements_eV": {"Si": -0.36, "C": -0.36, "La": -1.82, "Pd": -0.36}, "cells": [{"contact_face": "(0001)", "contact_strains_percent": [-0.3, -0.3], "area_angstrom2": 24.6, "formula": "C24La3Pd16Si28", "electron_barrier_eV": 1.45, "hole_barrier_eV": 1.69, "interface_energy_J_per_m2": 0.72, "rough_electron_barrier_at_the_opposite_face_eV": 1.31, "k_mesh": [6, 6, 1], "largest_force_eV_per_angstrom": 0.119, "relaxation_settled": true, "thickest_mixed_layer_angstrom": 0.7, "contact_atoms": 19, "contact_atoms_over_3.6_angstrom_from_the_semiconductors": 10, "structure_from_the_learned_potential": {"lattice_angstrom": [[0.0, 5.327, 0.0], [-4.614, -2.664, 0.0], [0.083, 1.003, 36.004]], "species": ["La", "Pd", "Pd", "Pd", "Pd", "Pd", "Si", "Si", "Si", "C", "C", "C", "Si", "Si", "Si", "C", "C", "C", "Si", "Si", "Si", "C", "C", "C", "Si", "Si", "Si", "C", "C", "C", "Si", "Si", "Si", "C", "C", "C", "Si", "Si", "Si", "C", "C", "C", "Si", "Si", "Si", "C", "C", "C", "Si", "Si", "Si", "C", "C", "C", "Si", "Si", "Si", "Pd", "Pd", "Pd", "Si", "Pd", "Pd", "Pd", "La", "La", "Pd", "Pd", "Pd", "Pd", "Pd"], "cartesian_positions_angstrom": [[-3.067, 1.783, -13.97], [-1.594, 4.356, -13.451], [-0.022, 1.816, -13.451], [-4.372, 1.021, -11.261], [-1.5, 0.587, -11.233], [-3.312, -1.606, -11.217], [-2.813, 1.918, -9.765], [-1.529, 4.11, -9.735], [-0.281, 1.936, -9.734], [-3.075, 1.775, -7.887], [-4.614, -0.888, -7.87], [-1.536, 4.438, -7.873], [-1.539, 0.884, -7.245], [-3.078, 3.55, -7.244], [-4.608, 0.89, -7.238], [-1.54, 0.888, -5.356], [-3.077, -1.776, -5.355], [-4.61, 0.89, -5.35], [-4.615, -0.888, -4.723], [-1.538, 4.44, -4.723], [-3.075, 1.777, -4.72], [-4.614, -0.888, -2.836], [-1.538, 4.44, -2.836], [-3.076, 1.776, -2.836], [-3.076, 0.0, -2.205], [0.0, 0.0, -2.205], [-1.538, 2.664, -2.205], [-3.076, 0.0, -0.312], [0.0, 0.0, -0.312], [-1.538, 2.664, -0.312], [-4.614, -0.888, 0.312], [-1.538, 4.44, 0.312], [-3.076, 1.776, 0.312], [-4.614, -0.888, 2.199], [-1.538, 4.44, 2.199], [-3.076, 1.776, 2.199], [-1.538, 0.888, 2.83], [-3.076, -1.776, 2.83], [-4.614, 0.888, 2.83], [-1.539, 0.89, 4.726], [-3.074, -1.773, 4.727], [-4.613, 0.889, 4.726], [-4.614, -0.889, 5.349], [-1.536, 4.442, 5.35], [-3.077, 1.779, 5.351], [-3.08, 1.782, 7.241], [-1.532, 4.445, 7.24], [-4.614, -0.89, 7.239], [-3.076, 0.001, 7.85], [-1.535, 2.667, 7.861], [-4.615, 2.668, 7.892], [-3.079, -0.0, 9.738], [-1.536, 2.669, 9.756], [-4.616, 2.671, 9.826], [-1.564, 4.441, 10.417], [-4.606, -0.858, 10.429], [-3.062, 1.759, 10.388], [-4.587, -0.421, 12.747], [-1.929, 4.12, 12.718], [-2.574, 1.459, 12.644], [-4.589, 2.614, 13.27], [-0.63, 4.042, 15.364], [-2.931, 2.758, 15.041], [-0.677, 1.376, 15.395], [-2.968, 0.044, 15.83], [-3.005, 2.768, 18.148], [-4.8, 0.067, 17.908], [-1.207, 5.402, 17.923], [-0.553, 6.69, 20.28], [-2.996, 5.586, 20.076], [-0.815, 4.029, 20.247]]}, "structure_relaxed_in_r2scan": {"lattice_angstrom": [[0.0, 5.327, 0.0], [-4.614, -2.664, 0.0], [0.125, 1.002, 36.144]], "species": ["La", "Pd", "Pd", "Pd", "Pd", "Pd", "Si", "Si", "Si", "C", "C", "C", "Si", "Si", "Si", "C", "C", "C", "Si", "Si", "Si", "C", "C", "C", "Si", "Si", "Si", "C", "C", "C", "Si", "Si", "Si", "C", "C", "C", "Si", "Si", "Si", "C", "C", "C", "Si", "Si", "Si", "C", "C", "C", "Si", "Si", "Si", "C", "C", "C", "Si", "Si", "Si", "Pd", "Pd", "Pd", "Si", "Pd", "Pd", "Pd", "La", "La", "Pd", "Pd", "Pd", "Pd", "Pd"], "cartesian_positions_angstrom": [[-3.09, 1.786, -13.941], [-1.592, 4.371, -13.453], [-0.05, 1.814, -13.459], [-4.374, 1.024, -11.255], [-1.494, 0.576, -11.222], [-3.317, -1.586, -11.222], [-2.812, 1.926, -9.767], [-1.527, 4.104, -9.724], [-0.28, 1.939, -9.725], [-3.068, 1.775, -7.886], [-4.612, -0.892, -7.869], [-1.535, 4.434, -7.869], [-1.537, 0.882, -7.244], [-3.076, 3.547, -7.244], [-4.605, 0.887, -7.245], [-1.538, 0.887, -5.35], [-3.075, -1.776, -5.35], [-4.609, 0.889, -5.351], [-4.612, -0.888, -4.724], [-1.536, 4.439, -4.724], [-3.074, 1.776, -4.722], [-4.614, -0.888, -2.836], [-1.538, 4.44, -2.836], [-3.076, 1.776, -2.836], [-3.076, 0.0, -2.205], [0.0, 0.0, -2.205], [-1.538, 2.664, -2.205], [-3.076, 0.0, -0.312], [0.0, 0.0, -0.312], [-1.538, 2.664, -0.312], [-4.614, -0.888, 0.312], [-1.538, 4.44, 0.312], [-3.076, 1.776, 0.312], [-4.614, -0.888, 2.199], [-1.538, 4.44, 2.199], [-3.076, 1.776, 2.199], [-1.538, 0.888, 2.83], [-3.076, -1.776, 2.83], [-4.614, 0.888, 2.83], [-1.544, 0.892, 4.72], [-3.079, -1.772, 4.72], [-4.619, 0.89, 4.72], [-4.62, -0.888, 5.34], [-1.542, 4.445, 5.344], [-3.084, 1.781, 5.343], [-3.092, 1.786, 7.231], [-1.544, 4.448, 7.231], [-4.627, -0.888, 7.224], [-3.093, 0.003, 7.842], [-1.546, 2.67, 7.846], [-4.628, 2.674, 7.879], [-3.107, 0.001, 9.726], [-1.551, 2.676, 9.736], [-4.638, 2.678, 9.798], [-1.58, 4.45, 10.394], [-4.631, -0.864, 10.448], [-3.088, 1.774, 10.343], [-4.628, -0.564, 12.803], [-1.902, 4.011, 12.665], [-2.586, 1.357, 12.556], [-4.574, 2.472, 13.258], [-0.523, 4.093, 15.608], [-2.812, 2.763, 14.948], [-0.522, 1.425, 15.764], [-2.832, 0.095, 15.451], [-2.988, 2.766, 18.331], [-4.588, 0.112, 18.074], [-1.383, 5.415, 18.073], [-0.574, 6.709, 20.396], [-2.985, 5.559, 20.317], [-0.774, 4.048, 20.374]]}}, {"contact_face": "(10-10)", "contact_strains_percent": [3.2, -0.3], "area_angstrom2": 49.2, "formula": "C48La6Pd37Si54", "electron_barrier_eV": 1.51, "hole_barrier_eV": 1.62, "interface_energy_J_per_m2": 1.07, "rough_electron_barrier_at_the_opposite_face_eV": 1.29, "k_mesh": [6, 4, 1], "largest_force_eV_per_angstrom": 0.09, "relaxation_settled": true, "thickest_mixed_layer_angstrom": 0.0, "contact_atoms": 43, "contact_atoms_over_3.6_angstrom_from_the_semiconductors": 29, "structure_from_the_learned_potential": {"lattice_angstrom": [[-4.614, 2.664, 0.0], [-4.614, -7.991, 0.0], [3.132, 3.309, 37.856]], "species": ["La", "La", "Pd", "Pd", "Pd", "Pd", "Pd", "Pd", "Pd", "Pd", "Pd", "Si", "Si", "Si", "Si", "Si", "Si", "C", "C", "C", "C", "C", "C", "Si", "Si", "Si", "Si", "Si", "Si", "C", "C", "C", "C", "C", "C", "Si", "Si", "Si", "Si", "Si", "Si", "C", "C", "C", "C", "C", "C", "Si", "Si", "Si", "Si", "Si", "Si", "C", "C", "C", "C", "C", "C", "Si", "Si", "Si", "Si", "Si", "Si", "C", "C", "C", "C", "C", "C", "Si", "Si", "Si", "Si", "Si", "Si", "C", "C", "C", "C", "C", "C", "Si", "Si", "Si", "Si", "Si", "Si", "C", "C", "C", "C", "C", "C", "Si", "Si", "Si", "Si", "Si", "Si", "C", "C", "C", "C", "C", "C", "Si", "Si", "Si", "Si", "Si", "Si", "Pd", "Pd", "Pd", "Pd", "Pd", "Pd", "Pd", "Pd", "Pd", "Pd", "La", "La", "Pd", "Pd", "Pd", "Pd", "Pd", "Pd", "Pd", "Pd", "La", "La", "Pd", "Pd", "Pd", "Pd", "Pd", "Pd", "Pd", "Pd", "Pd", "Pd"], "cartesian_positions_angstrom": [[-7.285, -5.816, -13.928], [-4.63, -1.118, -13.892], [-3.413, -4.945, -13.537], [-1.341, -0.778, -13.469], [-5.705, -3.569, -13.366], [-4.608, 0.58, -11.278], [-2.759, -1.639, -11.244], [-1.816, 1.0, -11.22], [-7.434, -4.24, -11.222], [-6.468, -1.653, -11.262], [-4.654, -4.77, -11.168], [-4.615, -1.214, -9.777], [-1.22, -0.741, -9.732], [-7.965, -6.049, -9.744], [-3.36, -3.387, -9.743], [-5.854, -3.371, -9.725], [-4.629, -6.55, -9.71], [-4.614, -0.89, -7.895], [-1.54, -0.894, -7.875], [-7.687, -6.216, -7.874], [-6.154, -3.55, -7.871], [-3.078, -3.553, -7.88], [-4.616, -6.223, -7.856], [-4.612, 0.879, -7.248], [-3.076, -1.775, -7.248], [-6.153, -1.77, -7.247], [-1.544, 0.884, -7.237], [-4.614, -4.444, -7.24], [-7.685, -4.441, -7.236], [-4.614, 0.884, -5.357], [-6.155, -7.105, -5.35], [-7.686, -4.44, -5.349], [-4.613, -4.442, -5.352], [-6.153, -1.774, -5.356], [-3.076, -1.775, -5.357], [-3.078, 1.774, -4.719], [-4.614, -6.218, -4.719], [-6.15, -3.551, -4.72], [-3.077, -3.552, -4.721], [-4.614, -0.889, -4.721], [-1.538, -0.89, -4.721], [-3.076, 1.776, -2.836], [-4.614, -6.215, -2.836], [-6.152, -3.552, -2.836], [-3.076, -3.552, -2.836], [-4.614, -0.888, -2.836], [-1.538, -0.888, -2.836], [-6.152, -5.327, -2.205], [-7.69, -2.664, -2.205], [-4.614, -2.664, -2.205], [-6.152, 0.0, -2.205], [-3.076, 0.0, -2.205], [0.0, 0.0, -2.205], [-6.152, -5.327, -0.312], [-7.69, -2.664, -0.312], [-4.614, -2.664, -0.312], [-6.152, 0.0, -0.312], [-3.076, 0.0, -0.312], [0.0, 0.0, -0.312], [-3.076, 1.776, 0.312], [-4.614, -6.215, 0.312], [-6.152, -3.552, 0.312], [-3.076, -3.552, 0.312], [-4.614, -0.888, 0.312], [-1.538, -0.888, 0.312], [-3.076, 1.776, 2.199], [-4.614, -6.215, 2.199], [-6.152, -3.552, 2.199], [-3.076, -3.552, 2.199], [-4.614, -0.888, 2.199], [-1.538, -0.888, 2.199], [-4.614, 0.888, 2.83], [-6.152, -7.103, 2.83], [-7.69, -4.44, 2.83], [-4.614, -4.44, 2.83], [-6.152, -1.776, 2.83], [-3.076, -1.776, 2.83], [-4.613, 0.889, 4.722], [-6.151, -7.103, 4.729], [-7.69, -4.437, 4.724], [-4.612, -4.439, 4.729], [-6.152, -1.775, 4.724], [-3.074, -1.774, 4.729], [-3.078, 1.78, 5.346], [-4.613, -6.216, 5.353], [-6.152, -3.55, 5.347], [-3.073, -3.549, 5.353], [-4.617, -0.886, 5.346], [-1.532, -0.889, 5.353], [-4.618, -0.885, 7.234], [-3.08, 1.782, 7.234], [-6.154, -3.549, 7.237], [-4.614, -6.215, 7.248], [-3.075, -3.548, 7.248], [-1.527, -0.893, 7.25], [-3.073, 0.001, 7.838], [-4.616, -2.657, 7.86], [-6.157, -5.327, 7.86], [-7.69, -2.661, 7.869], [-6.151, -0.004, 7.891], [-9.222, -5.323, 7.892], [-3.068, -0.002, 9.708], [-6.165, -5.323, 9.753], [-4.623, -2.652, 9.753], [-7.683, -2.666, 9.779], [-6.157, -0.006, 9.829], [-9.223, -5.316, 9.83], [-6.14, -3.555, 10.404], [-1.558, -0.874, 10.429], [-4.583, -0.852, 10.42], [-3.089, 1.735, 10.419], [-3.104, -3.554, 10.438], [-4.624, -6.186, 10.44], [-3.889, -2.196, 12.338], [-6.2, -6.193, 12.34], [-3.806, -4.91, 12.467], [-3.975, 0.516, 12.497], [-6.144, -3.56, 12.736], [-1.639, -0.832, 12.754], [-6.194, -0.862, 13.393], [-8.508, -4.864, 13.395], [-7.445, -2.81, 14.97], [-4.946, 1.076, 14.984], [-3.891, -2.196, 15.212], [-6.198, -6.186, 15.213], [-8.508, -4.859, 16.502], [-6.2, -0.866, 16.496], [-6.16, -3.553, 17.222], [-3.933, 0.491, 17.4], [-3.845, -4.886, 17.394], [-1.621, -0.845, 17.233], [-6.202, -6.19, 18.127], [-3.902, -2.192, 18.125], [-8.52, -4.863, 19.617], [-6.202, -0.825, 19.602], [-5.122, -4.154, 19.612], [-2.655, -0.245, 19.623], [-6.211, -6.194, 21.093], [-3.917, -2.171, 21.079], [-3.926, -4.835, 21.921], [-1.59, -0.867, 21.999], [-6.268, -3.505, 21.952], [-3.896, 0.487, 21.896], [-8.58, -4.831, 22.74], [-6.23, -0.836, 22.698]]}, "structure_relaxed_in_r2scan": {"lattice_angstrom": [[-4.614, 2.664, 0.0], [-4.614, -7.991, 0.0], [3.09, 3.322, 37.855]], "species": ["La", "La", "Pd", "Pd", "Pd", "Pd", "Pd", "Pd", "Pd", "Pd", "Pd", "Si", "Si", "Si", "Si", "Si", "Si", "C", "C", "C", "C", "C", "C", "Si", "Si", "Si", "Si", "Si", "Si", "C", "C", "C", "C", "C", "C", "Si", "Si", "Si", "Si", "Si", "Si", "C", "C", "C", "C", "C", "C", "Si", "Si", "Si", "Si", "Si", "Si", "C", "C", "C", "C", "C", "C", "Si", "Si", "Si", "Si", "Si", "Si", "C", "C", "C", "C", "C", "C", "Si", "Si", "Si", "Si", "Si", "Si", "C", "C", "C", "C", "C", "C", "Si", "Si", "Si", "Si", "Si", "Si", "C", "C", "C", "C", "C", "C", "Si", "Si", "Si", "Si", "Si", "Si", "C", "C", "C", "C", "C", "C", "Si", "Si", "Si", "Si", "Si", "Si", "Pd", "Pd", "Pd", "Pd", "Pd", "Pd", "Pd", "Pd", "Pd", "Pd", "La", "La", "Pd", "Pd", "Pd", "Pd", "Pd", "Pd", "Pd", "Pd", "La", "La", "Pd", "Pd", "Pd", "Pd", "Pd", "Pd", "Pd", "Pd", "Pd", "Pd"], "cartesian_positions_angstrom": [[-7.259, -5.817, -13.924], [-4.558, -1.118, -13.874], [-3.431, -4.926, -13.541], [-1.288, -0.777, -13.465], [-5.719, -3.536, -13.404], [-4.616, 0.566, -11.256], [-2.73, -1.631, -11.227], [-1.829, 0.996, -11.224], [-7.434, -4.226, -11.212], [-6.486, -1.668, -11.258], [-4.671, -4.769, -11.181], [-4.619, -1.233, -9.786], [-1.204, -0.731, -9.719], [-7.968, -6.04, -9.752], [-3.367, -3.381, -9.743], [-5.85, -3.384, -9.715], [-4.644, -6.535, -9.71], [-4.618, -0.898, -7.899], [-1.541, -0.89, -7.87], [-7.692, -6.212, -7.878], [-6.158, -3.553, -7.865], [-3.083, -3.553, -7.878], [-4.618, -6.223, -7.853], [-4.614, 0.877, -7.256], [-3.079, -1.776, -7.253], [-6.157, -1.772, -7.25], [-1.547, 0.887, -7.239], [-4.616, -4.445, -7.241], [-7.691, -4.442, -7.237], [-4.614, 0.883, -5.355], [-6.156, -7.104, -5.345], [-7.689, -4.441, -5.344], [-4.615, -4.441, -5.346], [-6.154, -1.774, -5.352], [-3.077, -1.775, -5.353], [-3.078, 1.774, -4.724], [-4.615, -6.217, -4.725], [-6.152, -3.551, -4.725], [-3.077, -3.551, -4.726], [-4.614, -0.889, -4.727], [-1.539, -0.89, -4.728], [-3.076, 1.776, -2.836], [-4.614, -6.215, -2.836], [-6.152, -3.552, -2.836], [-3.076, -3.552, -2.836], [-4.614, -0.888, -2.836], [-1.538, -0.888, -2.836], [-6.152, -5.327, -2.205], [-7.69, -2.664, -2.205], [-4.614, -2.664, -2.205], [-6.152, 0.0, -2.205], [-3.076, 0.0, -2.205], [0.0, 0.0, -2.205], [-6.152, -5.327, -0.312], [-7.69, -2.664, -0.312], [-4.614, -2.664, -0.312], [-6.152, 0.0, -0.312], [-3.076, 0.0, -0.312], [0.0, 0.0, -0.312], [-3.076, 1.776, 0.312], [-4.614, -6.215, 0.312], [-6.152, -3.552, 0.312], [-3.076, -3.552, 0.312], [-4.614, -0.888, 0.312], [-1.538, -0.888, 0.312], [-3.076, 1.776, 2.199], [-4.614, -6.215, 2.199], [-6.152, -3.552, 2.199], [-3.076, -3.552, 2.199], [-4.614, -0.888, 2.199], [-1.538, -0.888, 2.199], [-4.614, 0.888, 2.83], [-6.152, -7.103, 2.83], [-7.69, -4.44, 2.83], [-4.614, -4.44, 2.83], [-6.152, -1.776, 2.83], [-3.076, -1.776, 2.83], [-4.614, 0.888, 4.719], [-6.15, -7.104, 4.727], [-7.689, -4.438, 4.72], [-4.613, -4.44, 4.726], [-6.152, -1.776, 4.72], [-3.074, -1.776, 4.727], [-3.078, 1.778, 5.346], [-4.612, -6.217, 5.354], [-6.152, -3.551, 5.348], [-3.073, -3.552, 5.353], [-4.617, -0.887, 5.346], [-1.533, -0.89, 5.354], [-4.619, -0.886, 7.228], [-3.08, 1.78, 7.228], [-6.152, -3.551, 7.234], [-4.611, -6.217, 7.244], [-3.073, -3.552, 7.244], [-1.529, -0.892, 7.245], [-3.076, 0.0, 7.842], [-4.612, -2.658, 7.861], [-6.155, -5.331, 7.86], [-7.688, -2.664, 7.876], [-6.151, -0.004, 7.894], [-9.223, -5.325, 7.894], [-3.072, -0.002, 9.707], [-6.163, -5.326, 9.744], [-4.62, -2.654, 9.745], [-7.679, -2.669, 9.779], [-6.157, -0.005, 9.816], [-9.226, -5.32, 9.817], [-6.136, -3.561, 10.402], [-1.564, -0.873, 10.435], [-4.589, -0.859, 10.423], [-3.088, 1.741, 10.423], [-3.1, -3.554, 10.449], [-4.624, -6.193, 10.449], [-3.896, -2.186, 12.339], [-6.211, -6.193, 12.34], [-3.838, -4.892, 12.458], [-3.974, 0.514, 12.468], [-6.175, -3.542, 12.718], [-1.63, -0.839, 12.742], [-6.205, -0.855, 13.379], [-8.518, -4.858, 13.38], [-7.476, -2.792, 14.958], [-4.926, 1.068, 14.968], [-3.893, -2.202, 15.242], [-6.189, -6.176, 15.244], [-8.507, -4.86, 16.49], [-6.197, -0.865, 16.481], [-6.151, -3.557, 17.19], [-3.951, 0.505, 17.418], [-3.835, -4.889, 17.406], [-1.639, -0.836, 17.206], [-6.194, -6.193, 18.143], [-3.903, -2.193, 18.142], [-8.519, -4.883, 19.619], [-6.188, -0.814, 19.597], [-5.143, -4.14, 19.611], [-2.653, -0.247, 19.629], [-6.205, -6.191, 21.091], [-3.919, -2.176, 21.082], [-3.921, -4.838, 21.918], [-1.568, -0.871, 21.994], [-6.255, -3.514, 21.966], [-3.867, 0.47, 21.939], [-8.566, -4.824, 22.716], [-6.236, -0.843, 22.653]]}}], "notes_on_the_results": {"notes": ["the search could add or remove atoms at the chemical potentials given, as if from a reservoir, and the interface energy includes what that gained; had the two crystals been their only source, with pure elements left over, the same cells would give 1.57 J/m², or less if those elements reacted in turn"]}, "run_times": ["structure search with the learned potential PET-MAD, 2 runs (71 to 145 atoms): 456 to 623 s each on 16 vCPUs (AMD EPYC, Intel Xeon).", "r²SCAN relaxation in our DFT code, 2 runs (71 to 145 atoms): 96 to 146 s each on 16 vCPUs (AMD EPYC).", "r²SCAN single point in our DFT code (71 atoms): 170 s on 16 vCPUs (Intel Xeon).", "r²SCAN single point in our DFT code (145 atoms): 204 s on 16 vCPUs (AMD EPYC)."]}